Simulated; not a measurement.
{"formula": "HfZrO", "space_group": "P2_1/c", "property": "optical response and colour of a metal", "method": {"name": "r²SCAN", "program": "dft", "known_error": "In our tests on 21 metals, its reflectance near 633 nm missed the measured one by 4 percentage points in the median, but by 19 to 28 in copper, TiN and AuAl₂, and in an earlier test by 38 in VN."}, "notes": ["The spectrum is that of independent particles, without local fields or spin–orbit coupling. The free electrons' damping isn't calculated, but taken as 0.1 eV. The transitions between bands are smeared by 0.1 eV, and their lifetimes, which would smooth peaks and dips, are left out.", "A reflectance is a flat surface's at normal incidence, and the colour is that of its mirror reflection in daylight. They and ε are means over polarisations. The film is free-standing and has that mean ε, and the sunlight is AM1.5G. The sphere is far smaller than the wavelength, and a value for a range is a mean over photon energy.", "The lowest plasmon is taken as the first energy at which ε₁ rises through zero with an ε₂ under 2, or under 5 if that zero is sharp. The strongest peak of energy loss can lie far higher. Over 8 eV ε₁ often grazes zero, so the plasmon can be many eV wide, and another zero could have counted. Its energy hasn't been tested against measurement."], "structure": {"cell": {"a": 5.558, "b": 5.154, "c": 6.52, "beta": 90.32}, "sites": [["Hf", "4e", 0.0812, 0.2402, 0.375], ["Zr", "4e", 0.417, 0.7456, 0.8734], ["O", "4e", 0.2436, 0.0015, 0.1201]], "relaxed_in": "r²SCAN", "starting_structure": "a calculated one from the Alexandria database"}, "values": {"unscreened_plasma_energy_of_free_electrons_eV": 2.58, "least_unscreened_plasma_energy_over_polarisations_eV": 2.15, "polarisation_of_plasmon_and_onset": "in the direction in which the crystal conducts best", "lowest_plasmon_eV": 14.67, "interband_onset_eV": null, "reflectance_percent": {"450 nm": 47, "550 nm": 46, "633 nm": 46, "650 nm": 47}, "permittivity_at_633_nm": {"ε1": 6.7, "ε2": 16}, "interband_ε2": {"0.5 eV": 35, "0.75 eV": 28, "1 eV": 29, "1.25 eV": 20, "1.5 eV": 18, "2 eV": 16, "3 eV": 14, "5 eV": 8.7}, "colour_CIELAB": {"L*": 74, "a*": 0, "b*": 0, "C*": 0}, "sunlight_absorbed_by_an_opaque_piece_percent": 51, "daylight_through_a_10_nm_film_percent": 27, "width_of_hyperbolic_range_eV": 0.0, "absorption_of_a_small_sphere_in_water_um2_per_um3": {"400 to 700 nm": 13, "700 to 1350 nm": 5.3}, "mean_interband_ε2_from_800_to_2500_nm": 25}, "ground_state": {"method": "r²SCAN", "program": "dft", "energy_above_hull_meV_per_atom": 23, "magnetic_order": "none"}, "notes_on_the_results": {"notes": ["The free electrons' plasma energy is 2.58 eV (3.2 along b, 2.3 at 37° from c and 2.1 at 37° from a). The plasmon is given for light polarised in the direction in which the crystal conducts best. That polarisation's ε₁ first rises through zero at 0.46 eV, but with an ε₂ of 63 that is too damped to count as a plasmon. The lowest zero that is sharp, or has little loss, is the plasmon at 14.67 eV.", "Up to 8 eV, the mean ε₂ of the transitions between bands has a local peak of 36 at 0.5 eV. For light polarised in the direction in which the crystal conducts best, the ε₂ of the transitions between bands is already over 1 at 0.3 eV, the lowest energy that is looked at, so no onset is given. A clear window, in which it stays under 1 just above the plasmon, is looked for only where the plasmon lies under 5 eV.", "At 633 nm, depending on the polarisation, the reflectance runs from 45 to 47%, a contrast of 2 points.", "The absorption of a small sphere of it in water has no strong, clear peak between 0.5 and 5 eV, but rises to 59 μm² per μm³ by 5 eV. The sphere's plasmon needs ε₁ near −3.5 and a small ε₂.", "From 3.51 eV to 4.77 eV, ε₁ is negative for one polarisation and positive for another, and that is the widest of several such stretches. But to count as hyperbolic it has to be larger in size than ε₂ in both, and no such range is 0.05 eV wide. Within that stretch it comes nearest at 4.18 eV, where ε is −1.7 + 9.8i along b and 2.0 + 12i at 14° from a."]}, "run_times": {"this_property": ["r²SCAN single point with independent-particle optics (12 atoms, 320 k-points, 97 empty bands): 95 min on 16 vCPUs (AMD EPYC)."]}}